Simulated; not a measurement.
{"formula": "InVI2F", "space_group": "P4/mmm", "property": "band gap", "method": {"name": "HSE06, without phonons or spin–orbit coupling, but for the values that name the coupling", "program": "dft", "known_error": "In our tests on 44 magnetic insulators of 3d metals, HSE06 missed the measured gap, mostly an edge of absorption, by 0.7 eV on average, and was usually too wide."}, "notes": ["Whether the gap is direct is judged in the zone of the magnetic cell, which is twice as large as the crystal's primitive cell and folds its bands.", "HSE06 can hold up moments and open a false gap in a compound that is really a metal, as many with one d electron or a mixed valence are.", "That is with the moments along c, and is only an estimate, since a magnet's band edges may be other states in the two methods.", "The remaining notes are on the crystal's structure and ground state.", "r²SCAN+U+rVV10 can choose the wrong magnetic order, or give one to a crystal that really has none."], "values": {"band_gap_eV": 0.91, "gap_type": "direct", "least_direct_gap_eV": 0.91, "band_gap_with_spin_orbit_eV": 0.83, "sizes_of_the_largest_moments_within_atomic_spheres_μB": {"V": 2.2}}, "structure": {"cell": {"a": 5.788, "c": 4.067}, "sites": [["In", "1a", 0, 0, 0], ["V", "1d", 0.5, 0.5, 0.5], ["I", "2e", 0, 0.5, 0.5], ["F", "1c", 0.5, 0.5, 0]], "relaxed_in": "r²SCAN+U+rVV10 (U = 1 eV on V)", "starting_structure": "a calculated one from the Alexandria database"}, "ground_state": {"method": "r²SCAN+U+rVV10", "program": "dft", "energy_above_hull_meV_per_atom": 131, "band_gap_eV": 0.67, "band_gap_with_spin_orbit_eV": 0.58, "magnetic_order": "antiferromagnetic"}, "notes_on_the_results": {"notes": ["The gap with spin–orbit coupling is HSE06's, less the 0.08 eV that the coupling takes from the gap in r²SCAN+U+rVV10 on this structure."]}, "run_times": {"this_property": ["HSE06 single point with band energies, 2 runs (10 atoms, 3×3×3 k-mesh, bands at 4 k-points, spin-polarised): 33 to 51 s each on 16 vCPUs (Intel Xeon).", "PBEsol+U single point, 2 runs (10 atoms, 2×2×2 k-mesh, spin-polarised): 9 to 10 s each on 4 vCPUs (Intel Xeon).", "PBEsol+U search for the lowest filling of the orbitals (10 atoms, 2×2×2 k-mesh, spin-polarised, light settings): 27 s on 4 vCPUs (Intel Xeon).", "Together these used 25 vCPU-minutes."]}}